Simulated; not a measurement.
{"formula": "Sr4Cu3Zn", "space_group": "Pmm2", "property": "optical response and colour of a metal", "method": {"name": "r²SCAN", "program": "dft", "known_error": "In our tests on 21 metals, its reflectance near 633 nm missed the measured one by 4 percentage points in the median, but by 19 to 28 in copper, TiN and AuAl₂, and in an earlier test by 38 in VN."}, "notes": ["The spectrum is that of independent particles, without local fields or spin–orbit coupling. The free electrons' damping isn't calculated, but taken as 0.1 eV. The transitions between bands are smeared by 0.1 eV, and their lifetimes, which would smooth peaks and dips, are left out.", "A reflectance is a flat surface's at normal incidence, and the colour is that of its mirror reflection in daylight. They and ε are means over polarisations. The film is free-standing and has that mean ε, and the sunlight is AM1.5G. The sphere is far smaller than the wavelength, and a value for a range is a mean over photon energy. The dip is the lowest clear local minimum from 390 to 750 nm, and its place is only rough.", "r²SCAN puts the filled d bands of Cu too high, so any transitions from them begin too low, in a true metal by some tenths of an eV.", "The lowest plasmon is taken as the first energy at which ε₁ rises through zero with an ε₂ under 2, or under 5 if that zero is sharp. The strongest peak of energy loss can lie far higher."], "structure": {"cell": {"a": 4.512, "b": 4.417, "c": 11.674}, "sites": [["Sr", "1a", 0, 0, 0], ["Sr", "1b", 0, 0.5, 0.2868], ["Sr", "1c", 0.5, 0, 0.5035], ["Sr", "1d", 0.5, 0.5, 0.7777], ["Cu", "1a", 0, 0, 0.6893], ["Cu", "1b", 0, 0.5, 0.5912], ["Cu", "1c", 0.5, 0, 0.1945], ["Zn", "1d", 0.5, 0.5, 0.0895]], "relaxed_in": "r²SCAN", "starting_structure": "a calculated one from the Alexandria database"}, "values": {"unscreened_plasma_energy_of_free_electrons_eV": 3.77, "least_unscreened_plasma_energy_over_polarisations_eV": 2.8, "polarisation_of_plasmon_and_onset": "along b", "lowest_plasmon_eV": 5.56, "interband_onset_eV": null, "reflectance_percent": {"450 nm": 52, "550 nm": 67, "633 nm": 67, "650 nm": 66}, "permittivity_at_633_nm": {"ε1": -9.5, "ε2": 10}, "dip_in_reflectance": {"wavelength_nm": 390, "reflectance_percent": 42}, "interband_ε2": {"0.5 eV": 57, "0.75 eV": 43, "1 eV": 29, "1.25 eV": 20, "1.5 eV": 14, "2 eV": 9.3, "3 eV": 4.1, "5 eV": 2.1}, "plasmonic_quality_−ε1/ε2_at_633_nm": 0.94, "colour_CIELAB": {"L*": 85, "a*": -4, "b*": 12, "C*": 12}, "sunlight_absorbed_by_an_opaque_piece_percent": 34, "daylight_through_a_10_nm_film_percent": 46, "width_of_hyperbolic_range_eV": 0.0, "absorption_of_a_small_sphere_in_water_um2_per_um3": {"400 to 700 nm": 40, "700 to 1350 nm": 6.5}, "mean_interband_ε2_from_800_to_2500_nm": 30}, "ground_state": {"method": "r²SCAN", "program": "dft", "energy_above_hull_meV_per_atom": 34, "magnetic_order": "none"}, "notes_on_the_results": {"notes": ["The free electrons' plasma energy is 3.77 eV (3.7 along a, 4.6 along b and 2.8 along c). The plasmon is given for light polarised along b, where the crystal conducts best. With the transitions between bands, the lowest plasmon lies at 5.56 eV, where that polarisation's ε₁ rises through zero and ε₂, with the free electrons' part, is 1.7. By axis, the lowest plasmons are: 6.60 eV (a zero at 3.07 eV is too damped) along a, 5.56 eV along b and 6.80 eV along c.", "For light polarised along b, the ε₂ of the transitions between bands is already over 1 at 0.3 eV, the lowest energy that is looked at, so no onset is given. A clear window, in which it stays under 1 just above the plasmon, is looked for only where the plasmon lies under 5 eV.", "At 633 nm, by axis, ε is −6.3 + 8.2i along a, −14 + 8.7i along b and −8.4 + 13i along c. Depending on the polarisation, it reflects 60% along a, 77% along b and 63% along c, a contrast of 17 points.", "Between 0.5 and 5 eV, a small sphere of it in water absorbs with its most prominent peak at 4.44 eV, where its cross-section for each volume is 132 μm² per μm³ and ε is −2.7 + 2.8i for the polarisation that absorbs most. The sphere's plasmon needs ε₁ near −3.5 and a small ε₂.", "From 6.85 eV to 7.14 eV, ε₁ is negative for one polarisation and positive for another, and that is the widest of several such stretches. But to count as hyperbolic it has to be larger in size than ε₂ in both, and no such range is 0.05 eV wide. Within that stretch it comes nearest at 6.94 eV, where ε is −0.19 + 1.9i along a, 0.14 + 1.5i along b and 0.04 + 1.4i along c."]}, "run_times": {"this_property": ["r²SCAN single point with independent-particle optics (8 atoms, 240 k-points, 60-point k-mesh for the optics, 140 bands, k·p interpolation between the k-points): 2.2 min on 4 vCPUs (AMD EPYC)."]}}